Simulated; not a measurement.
{"formula": "CsCeCdSe3", "space_group": "Cmcm", "property": "orbital make-up of the electronic states", "method": {"name": "r²SCAN+rVV10, with Löwdin's projections of the states", "program": "our DFT code", "known_error": "In our tests on 61 crystals, our DFT code and VASP agreed within 0.05 eV on a centre and 1 point on a share nine times in ten, but another choice of orbitals often changes a share by 10 to 60% of itself, and typically moves a centre by 0.1 eV, or by 0.3 for an early metal's d and 0.7 for a metal's p."}, "notes": ["Our DFT code projects the states on free atoms' orbitals, made orthogonal by Löwdin's method, and our own script averages over energy, so counts and shares are approximate.", "A shell's centre is the mean energy of the middle 80% of its filled states, over all its element's atoms, and its marks are the means around their 10% and 90% points. Its count includes its share of the bonds, so a formally empty shell has one too.", "In our tests against measurement (in arXiv:1505.05245 and arXiv:2007.11150), r²SCAN put the d states of Zn and Cd 1.6 to 3.2 eV too high.", "Energies are from the valence-band top, and states are counted down to −12 eV, or −17 for Cs 5p, Ce 5d, Cd 4d and Se 4p. A shell may have gaps between its marks, so its centre is a mean and needn't be a level. Weight in a distant band can pull a mark far out, and the centre too.", "The shares of the highest filled and the lowest empty state are means over any states that are degenerate with them. Those within 0.3 eV can differ, since a flatter band nearby can outweigh that state.", "The rest of the states lies in shells that aren't named, such as most elements' outer s, or in no orbital, as between the atoms. Most metals' empty p shells aren't projected on, so their neighbours' counts and shares take in part of that weight.", "The empty d shell of Cs isn't projected on, so the other atoms' shares take in part of that weight.", "The d shell of Ce is wide enough to take in part of the neighbours' states, so its weight in the filled states can be too high.", "These states are calculated without spin–orbit coupling, which would split Ce 4f, Cs 5p and Se 4p.", "The remaining notes are on the crystal's structure and ground state.", "r²SCAN leaves the 4f electron of trivalent Ce at the Fermi level, which can make an insulator a metal. A partly filled 4f shell has several states in r²SCAN, and a calculation can end in one that is up to 0.1 eV per atom above the lowest.", "r²SCAN+rVV10 can choose the wrong magnetic order, or give one to a crystal that really has none."], "caution": "The crystal's structure or ground state is in some doubt; see the notes after the results.", "values": {"filled_shells": {"Cs 5p": {"electrons_per_atom": 6.0, "centre_eV": -9.06, "lower_mark_eV": -9.4, "upper_mark_eV": -8.9}, "Ce 5d": {"electrons_per_atom": 1.8, "centre_eV": null, "lower_mark_eV": null, "upper_mark_eV": -2.3}, "Ce 4f": {"electrons_per_atom": 1.3, "centre_eV": -0.24, "lower_mark_eV": -2.0, "upper_mark_eV": 0.0}, "Cd 4d": {"electrons_per_atom": 10.0, "centre_eV": -9.27, "lower_mark_eV": -9.4, "upper_mark_eV": -9.0}, "Se 4p": {"electrons_per_atom": 4.9, "centre_eV": -2.7, "lower_mark_eV": -4.3, "upper_mark_eV": -1.8}}, "shares_within_0.3_eV_of_the_valence_band_top_percent": {"Ce 4f": 99}, "shares_within_0.3_eV_of_the_conduction_band_bottom_percent": {"Ce 4f": 92, "Se 4p": 3, "Ce 5d": 2, "the rest": 3}, "shares_of_the_highest_filled_state_percent": {"Ce 4f": 100}, "shares_of_the_lowest_empty_state_percent": {"Ce 4f": 90, "Ce 5d": 6, "Se 4p": 2, "the rest": 2}}, "structure": {"cell": {"a": 4.396, "b": 15.705, "c": 11.422}, "sites": [["Cs", "4c", 0, 0.2573, 0.25], ["Ce", "4a", 0, 0, 0], ["Cd", "4c", 0, 0.5404, 0.25], ["Se", "4c", 0, 0.9396, 0.25], ["Se", "8f", 0, 0.3761, 0.5527]], "relaxed_in": "r²SCAN+rVV10", "starting_structure": "a measured one from the Crystallography Open Database"}, "ground_state": {"method": "r²SCAN+rVV10", "program": "our DFT code", "energy_above_hull_meV_per_atom": 0, "magnetic_order": "antiferromagnetic"}, "notes_on_the_results": {"notes": ["Part of Ce 5d lies far down, among the s bands, which pull its lower mark down to −12.1 eV, and can pull its centre too, which comes out at −3.97 eV, so neither is given as a value.", "The highest energy at which Cs 5p holds most of the states is −8.83 eV, and the next band begins 3.10 eV above that.", "The remaining notes are on the crystal's structure and ground state.", "Beside the open 4f shell of trivalent Ce, the gap in r²SCAN+rVV10 usually opens at the 4f levels, and one of this size was typically a third of HSE06's in our tests."]}, "run_times": {"this_property": ["Our DFT code, r²SCAN+rVV10 single point with density of states (24 atoms, 36 k-points, 245-point k-mesh for the density of states, spin-polarised): 3.9 min on 16 vCPUs (AMD EPYC)."]}}